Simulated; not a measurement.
{"formula": "BaCaZnSb2", "space_group": "Cmc2_1", "property": "spin–orbit splittings at the band edges", "method": {"name": "r²SCAN with spin–orbit coupling", "program": "dft", "known_error": "In our tests on 11 semiconductors with no atom heavier than tellurium, r²SCAN's split-off energies were typically 5% under the measured ones (in Carrier and Wei, arXiv:cond-mat/0403409), while its gaps are usually too narrow, and its spin splittings have had only one test against measurement (Sakano et al., arXiv:1205.3005)."}, "notes": ["The bands, and so the gap, were made self-consistent with spin–orbit coupling, with no atom moved.", "Coordinates of k are in the reciprocal axes of the conventional cell.", "The remaining notes are on the crystal's structure and ground state.", "With spin–orbit coupling a gap in r²SCAN+rVV10 is usually too narrow, so it needn't be nearer the real one than the gap without."], "caution": "Some of these results are doubtful; see the notes after them.", "structure": {"cell": {"a": 4.639, "b": 18.239, "c": 7.35}, "sites": [["Ba", "4a", 0, 0.2018, 0], ["Ca", "4a", 0, 0.0165, 0.2797], ["Zn", "4a", 0, 0.4121, 0.1242], ["Sb", "4a", 0, 0.1572, 0.5261], ["Sb", "4a", 0, 0.4409, 0.5009]], "relaxed_in": "r²SCAN+rVV10", "starting_structure": "a guess, made by putting other elements into another crystal's structure, and relaxing or resizing it with learned potentials"}, "values": {"r²SCAN_gap_without_the_coupling_eV": 0.37, "r²SCAN_gap_with_the_coupling_eV": 0.22, "valence_top_at": "near k = (0.01, 0.12, 0)", "conduction_bottom_at": "zone-boundary point k = (0, 1, 0)", "valence_split_off_energy_eV": 0.61, "valence_spin_splitting_meV": 28, "valence_spin_splitting_coefficient_α_eV_Å": 0.24, "conduction_spin_splitting_meV": 0, "conduction_spin_splitting_coefficient_α_eV_Å": 0.2}, "ground_state": {"method": "r²SCAN+rVV10", "program": "dft", "energy_above_hull_meV_per_atom": 0, "magnetic_order": "none"}, "notes_on_the_results": {"notes": ["In so narrow a gap the coupling may have inverted the bands, which this calculation doesn't check.", "r²SCAN's gap with the coupling, 0.22 eV, is well under HSE06's with spin–orbit coupling, 0.36, which can make the spin splittings many times too large.", "Without the coupling, the valence edge at Γ has three levels within 215 meV. With it, the second pair of levels there lies 100 meV lower than the first, and the third 679 meV lower. That fits one threefold level which the crystal field has split, with a split-off energy of 608 meV, though the levels' orbitals weren't examined.", "Without the coupling, the conduction edge isn't a threefold level that lies clear of the other bands, so it gets no split-off energy.", "Spins at the valence edge: the band's two branches lie 28 meV apart. The edge lies 0.047 Å⁻¹ from Γ, where time reversal makes them meet, and 5.6 meV higher than the band there. Near Γ they part by 2αk, with a linear coefficient α of 0.24 eV Å along [1 0 0], 0.12 along [0 1 0], and next to nothing at right angles to both. The edge's offset is partly in a direction with less splitting, and parts the levels only as 0.029 Å⁻¹ would at the largest α. The spins keep mostly to one axis, along [0 1 0]. Their component along it makes up 99% of their squared length, with each direction of k weighted by its splitting squared. But the spin–orbit field that splits the branches keeps less to one axis than the spins do, since they follow it more fully along some axes than along others. The field's share, which is the largest α² over the sum of α² along α's three principal axes, is 80%, and counts as the overall share. Rashba's pattern makes up 38% of the spins' squared length, with the same weights.", "Spins at the conduction edge: the band's two branches lie within 1 meV of each other. Near the zone-boundary point k = (0, 1, 0) they part by 2αk, with a linear coefficient α of 0.20 eV Å along [1 0 0] and next to nothing across it. The spins keep mostly to one axis, along [0 1 0]. Their component along it makes up 97% of their squared length, with each direction of k weighted by its splitting squared. Rashba's pattern makes up 68% of the spins' squared length, with the same weights.", "The remaining notes are on the crystal's structure and ground state.", "In r²SCAN+rVV10, a gap as narrow as this crystal's is often half the real one, or less."]}, "run_times": {"this_property": ["r²SCAN single point, 2 runs (10 atoms): 13 s (36 k-points) and 26 s (120 k-points) on 4 vCPUs (AMD EPYC).", "r²SCAN single point with band energies (10 atoms, 120 k-points, bands at 102 k-points): 19 s on 16 vCPUs (AMD EPYC).", "r²SCAN single point with band energies (10 atoms, 120 k-points, bands at 18 k-points): 25 s on 4 vCPUs (AMD EPYC).", "r²SCAN+SOC single point with band energies (10 atoms, 48 k-points, with a search for the band edges over many further k-points): 60 s on 16 vCPUs (AMD EPYC).", "Together these used 25 vCPU-minutes."]}}